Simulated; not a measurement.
{"formula": "ZrMo2O8", "space_group": "C2/m", "property": "Raman spectrum", "method": {"name": "harmonic modes at Γ, from force constants by displacements in r²SCAN+rVV10, and Born charges and Raman tensors by perturbation theory in r²SCAN, with Placzek's formula for a powder's areas at 532 nm and 300 K, off resonance", "program": "The DFT code, with our own scripts for the modes, their symmetries and their areas", "known_error": "In our tests on 40 insulators, half of 110 measured Raman lines were met within 1.4%, and nine in ten within 7%; the line of largest area was the one that is measured strongest in 8 of 10 crystals (whose spectra we took from memory), and no efficiency was set against a measured one."}, "notes": ["Strongest means of largest area. Widths aren't calculated, and a narrow line may stand taller.", "The remaining notes are on the crystal's structure and ground state.", "In a wide-gap oxide of Ti, V, Nb, Ta, Mo or W, the gap in r²SCAN+rVV10 is typically 0 to 15% below the measured edge of absorption, by our tests."], "caution": "Some of these results are doubtful; see the notes after them.", "structure": {"cell": {"a": 9.713, "b": 6.024, "c": 5.383, "beta": 94.35}, "sites": [["Zr", "2a", 0, 0, 0], ["Mo", "4i", 0.3452, 0, 0.3172], ["O", "4i", 0.1612, 0, 0.284], ["O", "4i", 0.3882, 0, 0.6325], ["O", "8j", 0.107, 0.2446, 0.8243]], "relaxed_in": "r²SCAN+rVV10", "starting_structure": "a calculated one from the Materials Project"}, "values": {"lines_allowed_by_symmetry": 15, "strongest_line_cm-1": 757, "strongest_line_percent_of_area": 21, "strongest_line_efficiency_1e-9_per_cm_per_sr": 430, "total_efficiency_1e-9_per_cm_per_sr": 2100, "lines": [{"frequency_cm-1": 81, "symmetry": "Bg", "area_percent_of_strongest": 2, "kinetic_energy_and_motion": "O 84%, Mo 16%; turns MoO₄ groups"}, {"frequency_cm-1": 114, "symmetry": "Ag", "area_percent_of_strongest": 30, "kinetic_energy_and_motion": "Mo 64%, O 36%; shifts MoO₄ groups"}, {"frequency_cm-1": 177, "symmetry": "Bg", "area_percent_of_strongest": 3, "kinetic_energy_and_motion": "O 100%; turns MoO₄ groups"}, {"frequency_cm-1": 183, "symmetry": "Ag", "area_percent_of_strongest": 5, "kinetic_energy_and_motion": "Mo 56%, O 44%; shifts MoO₄ groups"}, {"frequency_cm-1": 212, "symmetry": "Ag", "area_percent_of_strongest": 57, "kinetic_energy_and_motion": "O 73%, Mo 27%; turns MoO₄ groups"}, {"frequency_cm-1": 213, "symmetry": "Bg", "area_percent_of_strongest": 4, "kinetic_energy_and_motion": "O 63%, Mo 37%; shifts MoO₄ groups"}, {"frequency_cm-1": 299, "symmetry": "Bg", "area_percent_of_strongest": 24, "kinetic_energy_and_motion": "O 90%; bends MoO₄ groups"}, {"frequency_cm-1": 323, "symmetry": "Ag", "area_percent_of_strongest": 21, "kinetic_energy_and_motion": "O 96%; bends MoO₄ groups"}, {"frequency_cm-1": 378, "symmetry": "Ag", "area_percent_of_strongest": 6, "kinetic_energy_and_motion": "O 96%; bends MoO₄ groups"}, {"frequency_cm-1": 378, "symmetry": "Bg", "area_percent_of_strongest": 9, "kinetic_energy_and_motion": "O 82%, Mo 18%; bends MoO₄ groups"}, {"frequency_cm-1": 423, "symmetry": "Ag", "area_percent_of_strongest": 33, "kinetic_energy_and_motion": "O 91%; bends MoO₄ groups"}, {"frequency_cm-1": 754, "symmetry": "Bg", "area_percent_of_strongest": 86, "kinetic_energy_and_motion": "O 81%, Mo 19%; stretches Mo–O antisymmetrically"}, {"frequency_cm-1": 757, "symmetry": "Ag", "area_percent_of_strongest": 100, "kinetic_energy_and_motion": "O 83%, Mo 17%; stretches Mo–O antisymmetrically"}, {"frequency_cm-1": 922, "symmetry": "Ag", "area_percent_of_strongest": 41, "kinetic_energy_and_motion": "O 82%, Mo 18%; stretches Mo–O antisymmetrically"}, {"frequency_cm-1": 992, "symmetry": "Ag", "area_percent_of_strongest": 60, "kinetic_energy_and_motion": "O 99%; stretches Mo–O symmetrically"}], "optical_modes_by_where_symmetry_allows_them": {"Raman": "9Ag + 6Bg", "infrared": "6Au + 9Bu"}, "mean_electronic_permittivity": 4.22}, "ground_state": {"method": "r²SCAN+rVV10", "program": "dft", "energy_above_hull_meV_per_atom": 26, "magnetic_order": "none"}, "notes_on_the_results": {"notes": ["The line at 754 cm⁻¹ is 86% as strong as the strongest, so a small error could make them change places.", "A separate calculation of its harmonic spectrum, by frozen waves, found no imaginary mode at its own wavevectors.", "The remaining notes are on the crystal's structure and ground state.", "The crystal's relaxation moved far from the starting structure.", "The crystal lies 26 meV per atom above another structure of this formula, a measured one (COD 1540280) in space group C2/c."]}, "run_times": {"this_property": ["r²SCAN+rVV10 finite-difference Γ-point phonons with their ground state (11 atoms, 72 k-points): 41 s on 16 vCPUs (AMD EPYC).", "r²SCAN DFPT permittivity and Born charges with their ground state (11 atoms, 72 k-points, further k-points of its own for the field's response): 10 s on 16 vCPUs (AMD EPYC).", "r²SCAN DFPT Raman tensors and χ⁽²⁾ with their ground state (11 atoms, 3×3×3 k-mesh, 4×4×4 k-mesh for the density and further k-points of its own for the field's response): 29 s on 16 vCPUs (AMD EPYC).", "Together these used 21 vCPU-minutes."]}}